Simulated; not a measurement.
{"formula": "NaP5", "space_group": "Pnma", "property": "elastic stiffness", "method": {"name": "r²SCAN, from the stresses under strains of about 1% with the atoms relaxed, at 0 K", "program": "dft", "known_error": "In our tests of r²SCAN on semiconductors and insulators without moments, the bulk modulus was typically 6% from the measured one (167 crystals), and the shear modulus 4%, mostly too high (57)."}, "notes": ["The constants are the independent ones, in Voigt's notation, with x along a and y in the plane of a and b.", "The first three moduli are a polycrystal's, as Hill's means of Reuss's and Voigt's bounds, and they give the sound speeds and the Debye temperature. The hydrostatic bulk modulus is a single crystal's, in the limit of zero pressure. The minimum conductivity is Cahill's estimate of what vibrations alone would carry in the same solid fully disordered, at high temperature, and isn't the crystal's.", "An elastically stable crystal can still have unstable vibrations.", "The remaining notes are on the crystal's structure and ground state.", "The measured crystal that matches it was made under high pressure, and may be only metastable at normal pressure.", "The gap in r²SCAN is typically 20 to 30% too narrow, by our tests."], "caution": "Some of these results are doubtful; see the notes after them.", "values": {"bulk_modulus_GPa": 40.5, "shear_modulus_GPa": 22.2, "young_modulus_GPa": 56.4, "poisson_ratio": 0.27, "elastically_stable": true, "elastic_constants_GPa": {"C11": 79.7, "C12": 11.2, "C13": 38.8, "C22": 146, "C23": 7.5, "C33": 47.5, "C44": 13.0, "C55": 21.2, "C66": 24.5}, "density_g_per_cm3": 2.33, "hydrostatic_bulk_modulus_GPa": 37.9, "bulk_modulus_bounds_GPa": [37.9, 43.2], "shear_modulus_bounds_GPa": [18.3, 26.1], "universal_anisotropy_index": 2.3, "bulk_over_shear_modulus": 1.82, "young_moduli_along_x_y_z_GPa": [47.8, 144, 28.6], "linear_compressibilities_along_x_y_z_per_TPa": [3.21, 5.69, 17.5], "longitudinal_sound_speed_km_per_s": 5.48, "transverse_sound_speed_km_per_s": 3.09, "mean_sound_speed_km_per_s": 3.43, "debye_temperature_K": 370, "minimum_lattice_thermal_conductivity_W_per_m_K": 0.85}, "structure": {"cell": {"a": 10.988, "b": 6.54, "c": 7.042}, "sites": [["Na", "4c", 0.0745, 0.25, 0.0948], ["P", "4c", 0.1898, 0.25, 0.479], ["P", "4c", 0.3136, 0.25, 0.9336], ["P", "4c", 0.36, 0.25, 0.6329], ["P", "8d", 0.0827, 0.513, 0.5919]], "relaxed_in": "r²SCAN", "starting_structure": "a measured one from the Crystallography Open Database"}, "ground_state": {"method": "r²SCAN", "program": "dft", "energy_above_hull_meV_per_atom": 10, "magnetic_order": "none"}, "notes_on_the_results": {"notes": ["The crystal is so anisotropic that its polycrystal's shear modulus, and what follows from that, is only a rough guide."]}, "run_times": {"this_property": ["r²SCAN relaxation in a fixed cell for the elastic constants, 7 runs (24 atoms, 36 k-points): from 13 s (4 steps) to 21 s (6 steps) on 16 vCPUs (AMD EPYC), summing to 2.1 min."]}}